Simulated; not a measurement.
{"step": "Ru(cyclo[CCHCHCHCHCH])* → Ru* + cyclo[CCHCHCHCHCH]*", "face": "RuAl(110)", "about": "Part of a network of reactions for the thermal atomic layer deposition of RuAl on itself. The slab was cut from the crystal at rev-vdW-DF2's lattice (a = 2.993 Å), and is 6.3 Å thick, with its lowest 50% of atoms held and Al and Ru outermost. In rev-vdW-DF2 its surface energy is 42% above that of the lowest face that was tried, (100), at chemical potentials midway between those of the film's equilibria with its two neighbouring solids. In rev-vdW-DF2's tests of this slab with Cl, CO and an adatom, a finer k-mesh than the energies' moved an energy of adsorption by up to 0.007 eV (0.4%), a wider cell (where the site was the same) by 0.01 eV (0.6%), and more held layers by 0.05 eV (2.7%), where the percentages are of those energies' mean size. The clean slab has no moment in rev-vdW-DF2, but r²SCAN+rVV10 has a magnetic state that is 1 meV an atom lower, which isn't used.", "method": "Plane-wave PAW DFT in our DFT code. rev-vdW-DF2 made the structures and vibrations, from starts that learned potentials proposed, and r²SCAN+rVV10, optB88-vdW and RPBE are single points on those structures. optB88-vdW is close kin to rev-vdW-DF2, so their agreement shows little, and RPBE has no dispersion, so it binds large fragments too weakly. A star marks what is adsorbed. Each fragment is alone in its cell on a clean face, where a film that grows is crowded and rough. Energies are electronic, with no zero-point energy unless they say so. The slab is Al32Ru32, with its lowest 32 atoms held, in a cell of 1.01 nm² by 22.5 Å, with a dipole correction. Its k-mesh is 2×2 shifted for structures and 3×3 for energies, which are extrapolated from a Gaussian smearing of 0.2 eV. Each energy had a search for lower electronic states. rev-vdW-DF2's also tested for a magnet, and the other methods have spin only where it found one. Wavenumbers are with the slab held still, so by the reduced mass the stretch of a bond to one of its atoms is too low, by up to about half where that atom is much the lighter. Reactants and products are each at their lowest found, and apart, from runs that aren't among those timed here. Atoms count as bonded within 1.22 times the sum of their covalent radii plus 0.1 Å, and hollows of different stacking aren't told apart.", "search": "The learned potential PET-MAD began 32 scans, and refined the lowest, which it also tried at 24 other places. Another learned potential climbed from 32 copies of the lowest tops. DFT tried 2 of the lowest paths, and a lower one may exist. Moves between sites and conformers are taken to be faster than the step. One calculator jumped between all these structures, which is the likely cause of any warning on its trajectory's energy.", "known_errors": ["Against 15 barriers of small molecules on Ru, Rh, Ir and NiAl, derived from measurements (three are those of functionals that match molecular beams, one of them RPBE), the mean absolute error was 0.41 eV (46% of the mean size) in rev-vdW-DF2, 0.50 (55%) in r²SCAN+rVV10, 0.35 (39%) in optB88-vdW and 0.16 (18%) in RPBE. On average rev-vdW-DF2 put the 7 from the gas 0.56 eV (77%) too low, the 5 splittings on the surface 0.29 eV (31%) too low and the 3 recombinations 0.28 eV (22%) too high. In rev-vdW-DF2, 29 differences between them of over 0.2 eV (0.87 on average) were 58% off, and 86% had the right sign. So rev-vdW-DF2 missed our pass mark (0.2 eV and 25%, with differences under 50% off and 85% right in sign). RPBE met it. Trends between faces are barely tested. No measured case had a halogen, a precursor or a large ligand, or was on Mo or a silicide.", "In all 26 whole reactions that were checked against tabulated enthalpies (of metal halides, carbonyls and RuO₄), all four methods put the way from the gaseous precursor to the film too far uphill, by a mean 1.6 to 1.9 eV a molecule (47% to 57% of the mean size). Their spread doesn't show this error, and how it's shared among the steps is unknown.", "A random 162 steps were searched again on PET-MAD alone, about three times as hard and from another seed. In rev-vdW-DF2 its top was over 0.1 eV lower (about 14% of a typical barrier) in 24, and that much higher in 11. Only 10 of the lower ones were converged saddles that lead to the products, and those were at most 0.5 eV lower.", "As a test of the program alone, VASP made r²SCAN+rVV10 single points on the same structures for 1099 steps of smaller fragments without spin. Its barriers differed from our DFT code's by a mean 0.004 eV (0.6% of their mean size), and by at most 0.03."], "outcome": "The top is a saddle that was converged on DFT's forces, with a negative curvature along its mode. DFT relaxations from its two sides gave the structures before and after it. Those could stop at 0.05 eV/Å, so either may be a shelf and no true minimum.", "top_above_the_reactants_eV": {"rev-vdW-DF2": 1.39, "r²SCAN+rVV10": 1.41, "optB88-vdW": 1.44, "RPBE": 1.53, "range": "0.14 eV, 10% of their mean size (0.05 eV without RPBE)"}, "reaction_energy_eV": {"rev-vdW-DF2": 0.99, "r²SCAN+rVV10": 1.04, "optB88-vdW": 1.03, "RPBE": 1.12, "range": "0.13 eV, 12% of their mean size (0.05 eV without RPBE)", "signs": "agree"}, "rates": {"about": "By transition-state theory, at kT/h over the highest in free energy of the top and the two sides, with no tunnelling, diffusion or count of equivalent paths. Where two fragments meet, a constant is per site, and is to be multiplied by both coverages. The adsorbate's atoms vibrate harmonically on a rigid slab, with imaginary modes and those under 50 cm⁻¹ raised to that, which understates the entropy of what is loosely bound.", "°C": [200, 300, 400], "forward": {"rev-vdW-DF2_zero_point_change_to_the_top_eV": -0.09, "rev-vdW-DF2_prefactor_over_the_top_at_300_°C_per_s": "3.7e+12", "log10_rate_constant_per_s": {"rev-vdW-DF2": [-1.3, 1.1, 2.9], "r²SCAN+rVV10": [-1.5, 1.0, 2.7], "optB88-vdW": [-1.9, 0.7, 2.5], "RPBE": [-2.8, -0.1, 1.8], "range": [1.5, 1.2, 1.1], "range_without_RPBE": [0.6, 0.4, 0.4]}}, "backward": {"rev-vdW-DF2_zero_point_change_to_the_top_eV": -0.02, "rev-vdW-DF2_prefactor_over_the_top_at_300_°C_per_s": "3.3e+12", "log10_rate_constant_per_s": {"rev-vdW-DF2": [8.4, 9.1, 9.6], "r²SCAN+rVV10": [8.8, 9.5, 10.0], "optB88-vdW": [8.3, 9.0, 9.6], "RPBE": [8.3, 9.1, 9.6], "range": [0.5, 0.5, 0.4], "range_without_RPBE": [0.5, 0.5, 0.4]}}}, "in_rev-vdW-DF2": {"apart": {"Ru(cyclo[CCHCHCHCHCH])*": "Ru to 1 Al and 2 Ru; C to 1 Al; C to 1 Ru (×4); C to 1 Al and 1 Ru", "Ru*": "Ru to 2 Al and 2 Ru", "cyclo[CCHCHCHCHCH]*": "C to 1 Al and 1 Ru (×3); H to 1 Ru; C to 1 Ru (×3)"}, "along_the_path": {"before": {"eV_against_the_top_on_the_structures_mesh": -0.12, "parting_Ru1–C2_Å": 2.19, "bonded": "Ru to 1 Al and 2 Ru; C to 1 Al and 1 Ru (×3); C to 1 Ru (×3)"}, "top": {"eV_against_the_top_on_the_structures_mesh": 0.0, "parting_Ru1–C2_Å": 2.7, "bonded": "Ru to 2 Al and 2 Ru; C to 1 Al and 1 Ru (×4); C to 1 Ru (×2)"}, "after": {"eV_against_the_top_on_the_structures_mesh": -0.05, "parting_Ru1–C2_Å": 3.18, "bonded": "Ru to 2 Al and 2 Ru; C to 1 Al and 1 Ru (×4); C to 1 Ru (×2)"}}, "at_the_top": {"bonds_to_the_slab_Å": {"Ru1–Ru(s)": [2.33, 2.35], "Ru1–Al(s)": [2.56, 2.82], "C2–Al(s)": [2.2], "C2–Ru(s)": [2.21], "C3–Al(s)": [2.17], "C3–Ru(s)": [2.41], "C5–Ru(s)": [2.21], "C7–Ru(s)": [2.34], "C7–Al(s)": [2.45], "C9–Ru(s)": [2.33], "C9–Al(s)": [2.46], "C11–Ru(s)": [2.18]}, "own_bonds_Å": {"C2–C3": 1.47, "C3–C5": 1.47, "C5–C7": 1.43, "C7–C9": 1.51, "C2–C11": 1.47, "C9–C11": 1.44}, "bader_charge_e": -1.75, "bader_charges_e": {"Ru1": -0.5, "C2": -0.43, "C3": -0.36, "C5": -0.1, "C7": -0.23, "C9": -0.23, "C11": -0.1}, "work_function_eV": {"clean": 4.91, "with_it": 4.11}, "d_band_centre_of_the_bonded_atoms_when_clean_eV": -0.83, "largest_move_of_a_slab_atom_Å": 0.29, "wavenumbers_cm-1": "59 117 144 174 200 222 254 314 370 456 486 534 551 601 746 759 772 823 835 858 916 938 962 1062 1109 1147 1222 1297 1305 1322 1379 2535 3031 3041 3047 3059", "structure_Å": "Ru1 0.00 0.00 1.65; C2 0.57 2.64 1.65; C3 -0.60 3.51 1.72; H4 -1.62 3.02 1.88; C5 -0.50 4.93 2.11; H6 -1.28 5.35 2.74; C7 0.79 5.57 2.05; H8 0.91 6.49 2.62; C9 2.01 4.68 2.03; H10 2.86 5.09 2.58; C11 1.85 3.26 2.05; H12 2.56 2.64 2.61; Al(s) -1.61 1.12 0.01; Al(s) 1.98 -1.31 0.13; Ru(s) -0.71 -1.43 -0.04; Ru(s) 1.12 1.26 0.01; Al(s) 0.20 3.62 -0.29; Ru(s) -2.34 3.57 0.06; Ru(s) -0.57 6.03 0.19; Al(s) 2.00 6.03 -0.02; Ru(s) 2.80 3.60 0.12"}}, "doubts": ["Some of these results are doubtful; see the notes after them."], "notes_on_the_results": {"doubts": ["Ru(cyclo[CCHCHCHCHCH])* has a ring that lies on the slab, and holds its Ru by only one carbon, so it's well on the way to splitting.", "On a rigid slab the saddle has no imaginary mode, so its lowest one is left out of the rates."]}, "run_times": ["a search for a fragment's poses with the learned potential PET-MAD (76 atoms): 452 s on 16 vCPUs (AMD EPYC).", "a search for a step's saddles with the learned potential PET-MAD (76 atoms): 1,063 s on 16 vCPUs (Intel Xeon).", "rev-vdW-DF2 search for a saddle and its ends in our DFT code, with the learned potential PET-MAD choosing the steps, 2 runs (76 atoms): 369 to 1,020 s each on 16 vCPUs (Intel Xeon).", "rev-vdW-DF2 relaxation of a slab in our DFT code (64 atoms): 22 s on 16 vCPUs (AMD EPYC).", "rev-vdW-DF2 single point on a slab in our DFT code, with a search for lower electronic states, 3 runs (64 to 76 atoms): 40 to 566 s each on 16 vCPUs (Intel Xeon).", "r²SCAN+rVV10 single point on a slab in our DFT code, with a search for lower electronic states, 2 runs (64 to 76 atoms): 60 to 247 s each on 16 vCPUs (AMD EPYC, Intel Xeon).", "optB88-vdW single point on a slab in our DFT code, with a search for lower electronic states, 2 runs (64 to 76 atoms): 61 to 67 s each on 16 vCPUs (Intel Xeon).", "RPBE single point on a slab in our DFT code, with a search for lower electronic states, 2 runs (64 to 76 atoms): 22 to 69 s each on 16 vCPUs (Intel Xeon).", "searches for saddles and their ends with a learned potential, and not DFT (76 atoms): 29 s on one shared H100.", "rev-vdW-DF2 force constants of an adsorbate by finite differences in our DFT code, 2 runs (76 atoms): 661 to 1,098 s each on 16 vCPUs (Intel Xeon)."]}